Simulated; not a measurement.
{"formula": "HfPd4Zn2Ga", "space_group": "P4/mmm", "property": "electric field gradients and quadrupole couplings", "method": {"name": "r²SCAN", "program": "our DFT code", "known_error": "In our tests on 74 crystals, 83 quadrupole couplings of various elements lay typically 10% from the measured ones, and within 25% four times in five, though small ones can be far off."}, "notes": ["The gradients are for atoms at rest. Vzz is the tensor's principal value of largest size. A coupling is the size of eQVzz/h, for the isotope's tabulated quadrupole moment Q (Stone, IAEA, INDC(NDS)-0833, 2021). A site's number counts its element's sites in the structure's order.", "Spin–orbit coupling is left out, which can move the gradients at and beside Hf. In our tests it moved some heavy elements' by next to nothing, and Bi's in Bi₂Se₃ by over half.", "The gradient at Pd is what is left of large parts that cancel. In our repeats of gradients over 0.3 × 10²¹ V/m² that passed our other checks, our DFT code's and VASP's sizes differed by over a quarter at 3 of 36 sites of Pd and 12 of 55 of Pt."], "values": {"sites": {"Hf": {"Vzz_1e21_V_per_m2": 6.28, "asymmetry": 0.0, "isotope": "177Hf", "quadrupole_coupling_size_MHz": 511, "highest_NQR_line_MHz": 110}, "Pd": {"Vzz_1e21_V_per_m2": 5.79, "asymmetry": 0.21, "isotope": "105Pd", "quadrupole_coupling_size_MHz": 92.4, "highest_NQR_line_MHz": 27.5}, "Zn1": {"Vzz_1e21_V_per_m2": 0.0}, "Zn2": {"Vzz_1e21_V_per_m2": 3.13, "asymmetry": 0.0, "isotope": "67Zn", "quadrupole_coupling_size_MHz": 9.24, "highest_NQR_line_MHz": 2.77}, "Ga": {"Vzz_1e21_V_per_m2": 1.61, "asymmetry": 0.0, "Vzz_axis": "along c", "isotope": "69Ga", "quadrupole_coupling_size_MHz": 6.65, "highest_NQR_line_MHz": 3.33}}}, "structure": {"cell": {"a": 4.465, "c": 6.065}, "sites": [["Hf", "1a", 0, 0, 0], ["Pd", "4i", 0, 0.5, 0.2627], ["Zn", "1b", 0, 0, 0.5], ["Zn", "1c", 0.5, 0.5, 0], ["Ga", "1d", 0.5, 0.5, 0.5]], "relaxed_in": "r²SCAN", "starting_structure": "a calculated one from the Open Quantum Materials Database"}, "ground_state": {"method": "r²SCAN", "program": "our DFT code", "energy_above_hull_meV_per_atom": 65, "magnetic_order": "none"}, "notes_on_the_results": {"notes": ["By Löwdin's projections, Ga's p orbital along the axis of Vzz holds 0.87 electrons, and the two across it 0.93 each on average. These counts move charge from anions to cations, so they compare only between sites with like neighbours, and to about 0.03 electron. In our tests an imbalance of under 0.2 electron followed the gradient poorly.", "At Zn1, Vzz is under 0.005 in size, and is counted as zero.", "At Hf, Pd and Zn2, a coarser mesh of k-points may change the gradient by up to a quarter, or by 0.04 × 10²¹ V/m² where it is small."]}, "run_times": {"this_property": ["Our DFT code, r²SCAN single point with electric field gradients (8 atoms, 3,240 k-points): 20 s on 16 vCPUs (AMD EPYC).", "Our DFT code, r²SCAN single point with electric field gradients (8 atoms, 1,536 k-points): 32 s on 4 vCPUs (AMD EPYC).", "Our DFT code, r²SCAN single point (8 atoms, 720 k-points): 24 s on 4 vCPUs (AMD EPYC).", "Together these used 9.1 vCPU-minutes."]}}